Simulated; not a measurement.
{"formula": "Cs2TlSbBr6", "space_group": "P2_1/c", "property": "band gap", "method": {"name": "HSE06, without phonons or spin–orbit coupling, but for the values that name the coupling", "program": "dft", "known_error": "In our tests on ten halides of Tl or Pb, HSE06 without spin–orbit coupling missed the measured gap by 0.3 eV on average, either way."}, "notes": ["The change that spin–orbit coupling makes to the gap is from HSE06 made self-consistent with it.", "In our tests on five halides of Tl or Pb, HSE06's gap with the coupling was 0.4 to 1.0 eV narrower than the measured one."], "values": {"band_gap_eV": 1.96, "gap_type": "direct", "valence_top_at": "Γ", "conduction_bottom_at": "Γ", "least_direct_gap_eV": 1.96, "band_gap_with_spin_orbit_eV": 1.45, "least_direct_gap_with_spin_orbit_eV": 1.45}, "structure": {"cell": {"a": 7.82, "b": 8.517, "c": 14.138, "beta": 123.98}, "sites": [["Cs", "4e", 0.2823, 0.0735, 0.7528], ["Tl", "2a", 0, 0, 0], ["Sb", "2d", 0.5, 0, 0.5], ["Br", "4e", 0.2008, 0.0056, 0.2646], ["Br", "4e", 0.234, 0.6765, 0.0328], ["Br", "4e", 0.3557, 0.2167, 0.0319]], "relaxed_in": "r²SCAN+rVV10", "starting_structure": "a calculated one from the Alexandria database"}, "ground_state": {"method": "r²SCAN+rVV10", "program": "dft", "energy_above_hull_meV_per_atom": 25, "band_gap_eV": 1.65, "band_gap_with_spin_orbit_eV": 1.17, "magnetic_order": "none"}, "run_times": {"this_property": ["HSE06 single point with band energies (20 atoms, 12 k-points, bands at 4 k-points): 29 s on 32 vCPUs (Intel Xeon).", "HSE06 single point (20 atoms, 6 k-points): 13 s on 16 vCPUs (AMD EPYC).", "HSE06+SOC single point (20 atoms, 6 k-points): 56 s on 16 vCPUs (AMD EPYC).", "Together these used 34 vCPU-minutes."]}}